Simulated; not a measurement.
{"formula": "TiNi4Ga3", "space_group": "P4/mmm", "property": "Bader charges", "method": {"name": "r²SCAN, with Bader's analysis of the density", "program": "our DFT code", "known_error": "In our tests on over 100 crystals, our DFT code's and VASP's mean charges of an element differed by 0.01 e in the median, and by about 0.3 e at most, in perchlorates, where our DFT code's match a calculation with all the electrons."}, "notes": ["Sites are numbered by element in the order of the structure's list, and are given only where an element's atoms differ by 0.05 e or more.", "A Bader charge is not an oxidation state: in a salt it's usually smaller, and in an alloy it also counts how the atoms share the space.", "Our own script averages the atoms' charges, and gives any maximum of the density on a bond between two like atoms of a non-metal or metalloid to those atoms.", "Electrons between the atoms, as in an electride, count as an atom's unless the density has a maximum there."], "values": {"mean_charges_e": {"Ti": 1.42, "Ni": -0.51, "Ga": 0.21}, "charges_of_unlike_sites_e": {"Ga1": 0.14, "Ga2": 0.12, "Ga3": 0.35}, "mean_basin_volumes_Å3": {"Ti": 9.2, "Ni": 12.8, "Ga": 12.4}}, "structure": {"cell": {"a": 4.112, "c": 5.777}, "sites": [["Ti", "1a", 0, 0, 0], ["Ni", "4i", 0, 0.5, 0.2527], ["Ga", "1b", 0, 0, 0.5], ["Ga", "1c", 0.5, 0.5, 0], ["Ga", "1d", 0.5, 0.5, 0.5]], "relaxed_in": "r²SCAN", "starting_structure": "a calculated one from the Alexandria database"}, "ground_state": {"method": "r²SCAN", "program": "our DFT code", "energy_above_hull_meV_per_atom": 35, "magnetic_order": "none"}, "run_times": {"this_property": ["Our DFT code, r²SCAN single point with Bader charges (8 atoms, 864 k-points): 24 s on 4 vCPUs (AMD EPYC)."]}}